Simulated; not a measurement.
{"formula": "AgGaTeSe", "space_group": "Cc", "property": "point defect", "of": {"defect": "Ga vacancy"}, "method": {"name": "HSE06 supercell at one k-point, with the atoms held where r²SCAN+rVV10 left them after a search in PBEsol, and corrected for its size", "program": "VASP 6.6.1, with our DFT code for the band gap and the permittivities, and pydefect 0.10.1 for the correction", "known_error": "This sort of defect wasn't checked systematically, but donors' levels deeper than 0.1 eV were 0.3 eV from measured ones on average, and anion vacancies' 0.5 eV."}, "notes": ["Charges from +3 to −3 were calculated, in a supercell of 48 atoms whose images lie 11.2 Å apart. There, at one mean-value k-point, away from Γ, VASP relaxed 42 defect structures with PBEsol, and then, with r²SCAN+rVV10, the best at each charge that the defect held. A relaxation stops, often at its first step in the second functional, once it is predicted to gain under 4 meV more in the first or 8 meV in the second, and that gain is counted. One that runs out of steps may have up to 50 meV left. The size correction (after Kumagai and Oba) uses a static permittivity of 11.2 to 11.7 by axis.", "The remaining notes are on the crystal's structure and ground state.", "r²SCAN+rVV10 puts Cu's and Ag's filled d levels too high, so such a compound's gap is typically 0.6 to 1.1 eV too narrow, and can close."], "caution": "Some of these results are doubtful; see the notes after them.", "values": {"host_band_gap_eV": 1.29, "stable_charges": null, "transition_levels": [{"charges": "+1/0", "above_valence_band_eV": null, "below_conduction_band_eV": null}, {"charges": "0/-2", "above_valence_band_eV": null, "below_conduction_band_eV": null}, {"charges": "-2/-3", "above_valence_band_eV": 1.03, "below_conduction_band_eV": 0.26}]}, "structure": {"cell": {"a": 8.706, "b": 8.704, "c": 7.113, "beta": 126.12}, "sites": [["Ag", "4a", 0, 0.135, 0], ["Ga", "4a", 0.0229, 0.3848, 0.4991], ["Te", "4a", 0.152, 0.1351, 0.7505], ["Se", "4a", 0.1268, 0.3899, 0.2485]], "relaxed_in": "r²SCAN+rVV10", "starting_structure": "a calculated one from the Open Quantum Materials Database"}, "ground_state": {"method": "r²SCAN+rVV10", "program": "our DFT code", "energy_above_hull_meV_per_atom": 12, "magnetic_order": "none"}, "notes_on_the_results": {"notes": ["VASP then ran HSE06 on eight of the defect's structures and on the perfect cell, with the atoms held. Those are the states that were stable in r²SCAN or might become so, and the hybrid hasn't tested any other charge. The valence-band top is the perfect cell's highest level, moved by r²SCAN's step from its k-point to the true top, and the gap of 1.3 eV is HSE06's by our DFT code. These values leave out spin–orbit coupling, which narrows the ground state's gap by 0.09 eV.", "At a charge of −1 it was run only without spin, between two states that have spin. So a lower state there may have been missed, and the level that skips it isn't settled.", "A charge of +2 isn't counted, since its last carriers may belong to the host, and stay near the defect only in so small a cell. But it may be a real state of the defect.", "A carrier that is widely spread in r²SCAN isn't shown to be localised in the hybrid. In so small a cell its exchange with itself and the size correction then make its level too deep, so that isn't settled. In our tests such acceptors came out 0.15 to 0.35 eV deeper than measured.", "As the Fermi level rises through the gap, the defect's charge seems to go from +2 to +1, then 0, then −2, then −3. (+2/+1) isn't settled, and came out 0.02 eV above the valence-band top and 1.27 eV below the conduction-band bottom. (+1/0) isn't settled, and came out 0.11 eV above the valence-band top and 1.19 eV below the conduction-band bottom. (0/−2) isn't settled, and came out 0.53 eV above the valence-band top and 0.77 eV below the conduction-band bottom. It takes more than one electron at once, but there the charge −1 lies 0.06 eV higher, so near that a negative U isn't shown. (−2/−3) lies 1.03 eV above the valence-band top and 0.26 eV below the conduction-band bottom.", "Counting from the valence-band top, the study from r²SCAN+rVV10's energies, in the same gap, has (+1/−1) at 0.06 eV; (−1/−2) at 0.61 eV; (−2/−3) at 1.07 eV. Not all of that study's levels are settled.", "At a charge of −3, its 2 nearest Se (at first 2.43 Å away) move about 0.15 Å inwards, and its 2 nearest Te (at first 2.61 Å away) move about 0.3 Å inwards. At a charge of −2, with one unpaired electron and 49% of the atoms' spin on one Te and one Se, its 2 nearest Se (at first 2.43 Å away) move about 0.2 Å inwards, and its 2 nearest Te (at first 2.61 Å away) move about 0.3 Å inwards. At a charge of 0, with one unpaired electron and 39% of the atoms' spin on one Te, its 2 nearest Se (at first 2.43 Å away) move by 0.2 to 0.4 Å inwards, and its 2 nearest Te (at first 2.61 Å away) move by 0.1 to 0.7 Å inwards, and one Se and one Te have formed a bond of 2.67 Å. At a charge of +1, one Te atom nearby moves 1.7 Å towards the site, and then has 1 Se at 2.68 Å, 1 Te at 2.86 Å and 1 Ga at 2.90 Å. At a charge of +2, with one unpaired electron and 71% of the atoms' spin on two Se and one Te, one Te atom nearby moves 2.7 Å, into the empty site, and then has 2 Se at 2.69 to 2.76 Å and 1 Te at 2.80 Å.", "At a charge of −1 or above, the vacancy's holes can bond the anions around it in many ways. So further starting structures brought those anions together, or moved one towards the empty site. The most promising new structures, if any, were also relaxed in r²SCAN+rVV10, and count where it finds them clearly lower. A still lower one isn't ruled out. That near the valence-band top, and at so high a charge, (+2/+1) may not lie in the gap at all, given the error of the correction for the cell's size. That near the conduction-band bottom, and at so high a charge, (−2/−3) may not lie in the gap at all, given the error of the correction for the cell's size.", "At a charge of +2 it has in effect become Te on Ga's site beside a vacancy of Te. No barrier to that change was calculated, so a plain vacancy may persist, with other levels. Only the nearest neighbours are listed, so longer bonds may be left out."]}, "run_times": {"this_property": ["Our DFT code, r²SCAN single point, 2 runs (8 atoms): 15 s (48 k-points) and 31 s (180 k-points) on 4 vCPUs (AMD EPYC).", "Our DFT code, r²SCAN single point with band energies (8 atoms, 5×5×5 k-mesh, bands at 171 k-points): 18 s on 16 vCPUs (AMD EPYC).", "Our DFT code, r²SCAN single point with band energies, 2 runs (8 atoms): 15 s (80 k-points, bands at 4 k-points) and 20 s (5×5×5 k-mesh, bands at 5 k-points) on 4 vCPUs (AMD EPYC).", "Our DFT code, HSE06 single point with band energies (8 atoms, 75 k-points, bands at 1 k-point): 1.8 min on 16 vCPUs (AMD EPYC).", "Our DFT code, HSE06 single point (8 atoms, 75 k-points): 94 s on 16 vCPUs (AMD EPYC).", "Our DFT code, r²SCAN DFPT Γ-point phonons, permittivity and Born charges with their ground state (8 atoms, 5×5×5 k-mesh, 294-point k-mesh for the density and further k-points of its own for the field's response): 3.2 min on 16 vCPUs (AMD EPYC).", "pydefect, finite-size charge corrections, 64 runs: 2 to 3 s each on 4 vCPUs (AMD EPYC), summing to 2.4 min.", "Its runs, timed or not, include those on the perfect crystal, and the semilocal search for the defect's structures."]}}